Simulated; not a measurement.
{"formula": "Ru2ZrSi", "space_group": "Fm-3m", "property": "phonon spectrum", "method": {"name": "harmonic phonons by finite displacements in r²SCAN", "program": "The DFT code for the forces and phonopy 4.13 for the interpolation, with our own scripts for the force constants and sums", "known_error": "In our tests of r²SCAN on insulators without moments, the highest optical frequency at Γ, without any longitudinal shift, was typically 1.3% from the measured one (91 crystals) and the entropy at 298 K 1.2% (62), with nine in ten within about 6 and 4%, but one soft polar mode was 30% too low."}, "notes": ["The force constants are from frozen waves at 8 distinct wavevectors, on a superlattice that is at least 17 Å across.", "The LO–TO splitting is from Born charges and ε∞ found by perturbation theory with r²SCAN.", "The optical frequencies at Γ are without the shift of the longitudinal modes.", "The sums over the modes are given whether or not the crystal survives to each temperature, and leave out anharmonicity and thermal expansion.", "An instability between the calculated wavevectors could be missed, as could a weak one to a uniform strain.", "The Debye temperature is that of a Debye spectrum with the same mean frequency, and can lie far from the usual one, which rests on the sound waves.", "The dispersion's lines are in the reciprocal axes of the conventional cell, and run from Γ up to the wave that doubles the primitive cell. A point with * is interpolated, which is least sure for the lowest branches, and can make a real mode imaginary. At ζ = 0 the longitudinal modes have their shift for that direction.", "The remaining notes are on the crystal's structure and ground state.", "In an intermetallic compound, boride, carbide or silicide of a transition metal, the gap in r²SCAN can be too wide as well as too narrow."], "values": {"has_imaginary_modes": false, "highest_frequency_cm-1": 374, "optical_frequencies_at_gamma_cm-1": [217, 217, 217, 238, 238, 238, 261, 261, 261], "highest_longitudinal_frequency_at_gamma_cm-1": 313, "frequencies_at_zone_boundary_cm-1": {"L": [125, 125, 193, 193, 193, 213, 244, 244, 249, 249, 255, 302], "X": [141, 141, 153, 153, 172, 174, 234, 234, 234, 273, 273, 374]}, "dispersion_cm-1": {"(ζ, 0, 0)": {"ζ = 0": [0, 0, 0, 217, 217, 238, 238, 238, 261, 261, 261, 313], "ζ = 1/4*": [43, 43, 89, 209, 209, 232, 235, 235, 253, 264, 264, 329], "ζ = 1/2": [84, 84, 157, 194, 194, 214, 231, 233, 233, 269, 269, 359], "ζ = 3/4*": [118, 118, 173, 173, 183, 188, 221, 235, 235, 272, 272, 373], "ζ = 1": [141, 141, 153, 153, 172, 174, 234, 234, 234, 273, 273, 374]}, "(ζ, ζ, 0)": {"ζ = 0": [0, 0, 0, 217, 217, 238, 238, 238, 261, 261, 261, 313], "ζ = 1/4*": [62, 71, 116, 200, 219, 226, 230, 234, 256, 257, 266, 325], "ζ = 1/2": [116, 118, 174, 181, 201, 201, 228, 243, 243, 247, 289, 319], "ζ = 3/4*": [138, 143, 158, 165, 171, 202, 228, 235, 237, 265, 291, 341], "ζ = 1": [141, 141, 153, 153, 172, 174, 234, 234, 234, 273, 273, 374]}, "(ζ, ζ, ζ)": {"ζ = 0": [0, 0, 0, 217, 217, 238, 238, 238, 261, 261, 261, 313], "ζ = 1/8*": [43, 43, 73, 218, 218, 229, 235, 235, 260, 261, 261, 317], "ζ = 1/4": [81, 81, 138, 211, 214, 214, 231, 231, 257, 259, 259, 320], "ζ = 3/8*": [111, 111, 187, 198, 201, 201, 236, 236, 255, 255, 256, 311], "ζ = 1/2": [125, 125, 193, 193, 193, 213, 244, 244, 249, 249, 255, 302]}}, "density_of_states": {"bin_width_cm-1": 20, "percent_of_modes": [0, 0, 0, 1, 2, 4, 8, 4, 11, 11, 9, 19, 10, 8, 3, 3, 4, 2, 1]}, "mean_frequency_cm-1": 213, "mean_frequency_by_element_cm-1": {"Ru": 187, "Zr": 218, "Si": 259}, "debye_temperature_of_the_mean_frequency_K": 408, "widest_gap_cm-1": 0, "zero_point_energy_meV_per_atom": 39.6, "vibrational_free_energy_meV_per_atom": {"50 K": 39, "100 K": 38, "200 K": 25, "298 K": 2, "600 K": -111, "1000 K": -318}, "vibrational_entropy_J_per_K_mol_atoms": {"50 K": 1.2, "100 K": 6.4, "200 K": 18.1, "298 K": 26.7, "600 K": 43.3, "1000 K": 55.9}, "isochoric_heat_capacity_J_per_K_mol_atoms": {"50 K": 3.5, "100 K": 12.4, "200 K": 20.4, "298 K": 22.7, "600 K": 24.4, "1000 K": 24.7}, "isochoric_specific_heat_at_298_K_J_per_g_K": 0.283, "mean_on_site_force_constant_N_per_m": {"Ru": 223, "Zr": 281, "Si": 116}, "rms_displacement_along_one_axis_at_298_K_Å": {"Ru": 0.055, "Zr": 0.054, "Si": 0.073}, "rms_displacement_along_one_axis_at_0_K_Å": {"Ru": 0.031, "Zr": 0.031, "Si": 0.05}}, "structure": {"cell": {"a": 6.176}, "sites": [["Ru", "8c", 0.25, 0.25, 0.25], ["Zr", "4a", 0, 0, 0], ["Si", "4b", 0.5, 0.5, 0.5]], "relaxed_in": "r²SCAN", "starting_structure": "a calculated one from the Materials Project"}, "ground_state": {"method": "r²SCAN", "program": "dft", "energy_above_hull_meV_per_atom": 0, "magnetic_order": "none"}, "notes_on_the_results": {"notes": ["The zone's boundary is listed only where a wave doubles the cell. The softest mode there has 63% of its kinetic energy on Ru and 37% on Zr, and moves the atoms mostly across the wavevector. Zr moves furthest.", "The spectrum has no gap wider than 6 cm⁻¹."]}, "run_times": {"this_property": ["r²SCAN single point, 3 runs (4 atoms, 1,024 k-points): 6 to 28 s each on 4 vCPUs (AMD EPYC), summing to 60 s.", "r²SCAN single point, 15 runs: from 13 s (8 atoms, 512 k-points) to 38 s (16 atoms, 256 k-points) on 16 vCPUs (AMD EPYC), summing to 7.1 min.", "r²SCAN DFPT permittivity and Born charges with their ground state (4 atoms, 9×9×9 k-mesh, 14×14×14 k-mesh for the density and further k-points of its own for the field's response): 27 s on 4 vCPUs (AMD EPYC).", "phonopy, phonon spectrum and thermal properties from given force constants (4 atoms): 2 s on 4 vCPUs (Intel Xeon).", "phonopy, phonon density of states from given force constants (4 atoms): 2 s on 4 vCPUs (Intel Xeon).", "phonopy, phonon dispersion from given force constants (4 atoms): 1 s on 4 vCPUs (Intel Xeon).", "Together these used 2.0 vCPU-hours."]}}